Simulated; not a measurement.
{"formula": "Ba3Sc2O7", "space_group": "I4/mmm", "property": "surface energy and work function", "of": {"face": "(0 0 1)", "termination": "O, with Ba at 0.24 Å beneath it as cut"}, "method": {"name": "r²SCAN on a slab", "program": "dft", "known_error": "In our r²SCAN tests on four faces of Fe and Ni, work functions were 0.25 to 1.0 eV too low, and Fe's mean surface energy matched measurement; other magnets' are untested."}, "notes": ["The slab was started in the crystal's magnetic order, and no other was tried at the face.", "The surface stress is rough: in our test on one face of a metal, it went from 0.8 to 1.9 N/m with the mesh and the thickness.", "The moments are sizes, for each element's outermost atoms, however deep those lie. Each is within a sphere whose radius is about 0.4 of its atom's shortest bond, so a change in that bond at the face changes the value by that alone.", "The cut breaks 11.5 Ba–O (2.65 Å) bonds per nm², for the two new faces together.", "The slab is bare and stoichiometric. A learned potential (PET-OMat) chose its cut and starting positions, from which r²SCAN relaxed it. A reconstruction may have been missed, and no other thickness was tried.", "The remaining notes are on the crystal's structure and ground state.", "r²SCAN can give a metal moments that are too large, or that the real one lacks, and can choose the wrong order."], "caution": "The crystal's structure or ground state is in some doubt; see the notes after the results.", "values": {"surface_energy_J_per_m2": 0.51, "work_function_eV": 4.18, "tensile_surface_stress_averaged_over_directions_N_per_m": 1.1, "outer_atoms_move_out_from_slab_middle_A": {"O": -0.02}, "moment_within_spheres_of_topmost_atoms_μB": {"O": 0.45}, "their_moment_within_spheres_in_the_crystal_μB": {"O": 0.28}}, "structure": {"cell": {"a": 4.179, "c": 21.649}, "sites": [["Ba", "2a", 0, 0, 0], ["Ba", "4e", 0, 0, 0.1832], ["Sc", "4e", 0, 0, 0.4031], ["O", "2b", 0, 0, 0.5], ["O", "4e", 0, 0, 0.3058], ["O", "8g", 0, 0.5, 0.096]], "relaxed_in": "r²SCAN", "starting_structure": "a calculated one from the Alexandria database", "slab": {"atoms": 12, "thickness_A": 10.8, "surface_cell": {"a": 4.18, "b": 4.18, "gamma": 90.0}}}, "ground_state": {"method": "r²SCAN", "program": "dft", "energy_above_hull_meV_per_atom": 81, "magnetic_order": "ferromagnetic", "kind_of_order_is_decided_in_this_method": false}, "notes_on_the_results": {"notes": ["The remaining notes are on the crystal's structure and ground state.", "The magnetic order is undecided, since the lowest states are too close to rank with confidence.", "The crystal's carriers and moments are those of holes in its anions' p bands. A functional without exact exchange spreads such holes too far, and so can a hybrid on the same symmetric structure. A real crystal would probably trap them, on single anions or in bonds between two, and not be a magnetic metal."]}, "run_times": {"this_property": ["The learned potential PET-OMat, first guess at the structure, which DFT may not use (12 atoms): 9 s on 4 vCPUs (Intel Xeon).", "The learned potential PET-OMat, screening and relaxations of candidate slabs, 4 runs: from 81 s (at most 96 atoms, 1 face) to 5.1 min (at most 96 atoms, 13 faces) on 16 vCPUs (AMD EPYC), summing to 9.4 min.", "r²SCAN relaxation in a fixed cell, 6 runs (spin-polarised, cell with vacuum): from 15 s (12 atoms, 81 k-points, 4 steps) to 9.1 min (36 atoms, 27 k-points, 13 steps) on 16 vCPUs (AMD EPYC), summing to 25 min.", "r²SCAN single point, 11 runs (spin-polarised): from 16 s (12 atoms, 169 k-points, cell with vacuum) to 7.6 min (72 atoms, 35 k-points, cell with vacuum) on 16 vCPUs (AMD EPYC), summing to 33 min.", "Together these used 18 vCPU-hours.", "These runs were for 6 cuts of its faces together."]}}